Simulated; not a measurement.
{"formula": "La4Bi2N2Se", "space_group": "C2/m", "property": "plasma frequency and Fermi velocity", "method": {"name": "r²SCAN+rVV10", "program": "The DFT code and BoltzTraP2 26.3.1", "known_error": "In our tests on 28 metals, its plasma frequencies missed the measured ones by 13% in the median and were mostly too high, most of all in the magnets Fe and FeSn, at 1.7 and 2.6 times the measured."}, "notes": ["BoltzTraP2 interpolated the bands from 686 irreducible k-points. The sums over the Fermi surface are at 300 K, without spin–orbit coupling. The plasma frequency is Drude's, unscreened. All electrons are taken to have one mean free path λ, which isn't calculated. Correlations that make electrons heavier are left out."], "values": {"plasma_frequency_eV": 1.97, "rms_fermi_velocity_1e5_m_per_s": 4.33, "resistivity_times_mean_free_path_1e-16_ohm_m2": 59.6, "lowest_plasma_frequency_eV": 0.72, "highest_plasma_frequency_eV": 2.49, "resistivity_times_mean_free_path_along_best_axis_1e-16_ohm_m2": 39.6, "resistivity_times_mean_free_path_along_worst_axis_1e-16_ohm_m2": 299}, "structure": {"cell": {"a": 15.919, "b": 4.311, "c": 8.627, "beta": 116.19}, "sites": [["La", "4i", 0.2207, 0, 0.139], ["La", "4i", 0.4741, 0, 0.2221], ["Bi", "4i", 0.1064, 0, 0.5477], ["N", "4i", 0.3247, 0, 0.0166], ["Se", "2a", 0, 0, 0]], "relaxed_in": "r²SCAN+rVV10", "starting_structure": "a calculated one from the Alexandria database"}, "ground_state": {"method": "r²SCAN+rVV10", "program": "dft", "energy_above_hull_meV_per_atom": 51, "magnetic_order": "none"}, "notes_on_the_results": {"notes": ["The plasma frequency is 2.49 eV along b, 2.22 at 2° from a and 0.72 at 2° from the normal to the ab plane, with a root mean square of 1.97. On their own k-mesh, these sums have 0.23 states per eV and atom at the Fermi level.", "The resistivity times λ is 39.6 × 10⁻¹⁶ Ω m² along b, 45.9 at 2° from a and 299 at 2° from the normal to the ab plane, with a harmonic mean of 59.6."]}, "run_times": {"this_property": ["r²SCAN+rVV10 single point with band energies, 5 runs (9 atoms, 200 k-points): from 15 s (bands at 239 k-points) to 34 s (bands at 686 k-points) on 16 vCPUs (AMD EPYC), summing to 1.8 min.", "BoltzTraP2, band interpolation and Boltzmann transport, 3 runs (9 atoms, 3 bands): from 3 s (95 irreducible k-points) to 6 s (686 irreducible k-points) on 4 vCPUs (AMD EPYC), summing to 13 s.", "Together these used 29 vCPU-minutes."]}}